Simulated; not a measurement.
{"formula": "AsOF", "space_group": "P2_1/c", "property": "Bader charges", "method": {"name": "r²SCAN+rVV10, with Bader's analysis of the density", "program": "our DFT code", "known_error": "In our tests on over 100 crystals, our DFT code's and VASP's mean charges of an element differed by 0.01 e in the median, and by about 0.3 e at most, in perchlorates, where our DFT code's match a calculation with all the electrons."}, "notes": ["A Bader charge is not an oxidation state: in a salt it's usually smaller, and in an alloy it also counts how the atoms share the space.", "Our own script averages the atoms' charges, and gives any maximum of the density on a bond between two like atoms of a non-metal or metalloid to those atoms.", "The remaining notes are on the crystal's structure and ground state.", "The gap in r²SCAN+rVV10 is typically 20 to 30% too narrow, by our tests."], "caution": "The crystal's structure or ground state is in some doubt; see the notes after the results.", "values": {"mean_charges_e": {"As": 1.93, "O": -1.21, "F": -0.72}, "mean_basin_volumes_Å3": {"As": 16.2, "O": 15.0, "F": 16.2}}, "structure": {"cell": {"a": 4.921, "b": 4.515, "c": 9.194, "beta": 111.96}, "sites": [["As", "4e", 0.2406, 0.2188, 0.3123], ["O", "4e", 0.1313, 0.6572, 0.7767], ["F", "4e", 0.246, 0.2273, 0.5069]], "relaxed_in": "r²SCAN+rVV10", "starting_structure": "a calculated one, made by putting other elements into a structure from the Materials Project or the Crystallography Open Database and relaxing it with the learned potential PET-OMat"}, "ground_state": {"method": "r²SCAN+rVV10", "program": "our DFT code", "energy_above_hull_meV_per_atom": 0, "magnetic_order": "none"}, "notes_on_the_results": {"notes": ["The remaining notes are on the crystal's structure and ground state.", "The crystal's relaxation moved far from the starting structure."]}, "run_times": {"this_property": ["Our DFT code, r²SCAN+rVV10 single point with Bader charges (12 atoms, 192 k-points): 6 s on 16 vCPUs (AMD EPYC)."]}}